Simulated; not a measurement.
{"film": "amorphous In–Ga–Mg oxide (In:Ga:Mg = 1:1:1)", "defect": "one H in an oxygen vacancy", "series": "Single H atoms in oxygen vacancies in amorphous In–Ga–Mg oxide (In:Ga:Mg = 1:1:1), from site to site", "method": "Plane-wave PAW DFT in our DFT code, at the one k-point (¼, ¼, ¼) and at the film's own fixed lattice. r²SCAN found the structures, with the middle of a smooth cutoff at 330 eV in the searches and then at 540 eV. HSE06, DD-PBE0 and HISS are single points at those structures, at 510 eV. DD-PBE0 has 1/ε∞ = 0.3 of exact exchange, by the film's calculated ε∞, and HISS is a double range-separated hybrid. An even number of electrons was relaxed without spin, and then tested for a lower magnetic state in r²SCAN, but in the hybrids only at saddles with a narrow gap. \"HSE06, relaxed\" is no single point, but has each structure converged again in HSE06. At each charge DFT relaxed starting structures about the site, and for a full shell that stayed there a learned potential proposed more. The lowest form at the site was taken, which needn't be the lowest in the cell. Where hops were searched, it then settled, step by step, into any lower minimum that it reaches with its electrons kept, either over less than 0.2 eV or, if that minimum is no hop away, by a way no higher than its lowest hop. Values are for the settled form unless they say otherwise. Only forms with the H on metal were searched, and a hydroxyl beside trapped electrons may lie lower, as one did by 1.1 eV in r²SCAN in a cell of amorphous SnO₂. Further electrons count as the defect's if a metal within 4.2 Å of the H has a good share of them, so their trap may be a new bond beside it. Some starts at −1 moved metals, an O or the H by 1 to 3 Å to make room for one, and how fast such a form arises is unknown. The learned potential followed up only the first round of those starts, and only where that gave a new or lower form. A formation energy has the Fermi level at the conduction edge, counts O from ½O₂ and H from ½H₂ at rest, and has Kumagai and Oba's correction for a charge's images. A level (q/q′) is the Fermi level at which those charges tie. Levels are counted from the same method's conduction edge in the perfect cell, with its atoms at rest, so a negative one is in the gap and a positive one in the band. That edge is at Γ, from a 2×2×2 mesh. Electrons that spread over more than a quarter of the atoms are the band's, and give no value. Atoms' shares and charges, lengths and harmonic wavenumbers are r²SCAN's. A free energy adds the ideal gas and three modes for each atom that comes or goes, and no other change in the film's vibrations or edges. To see whether the glass itself had relaxed, each full shell's form was undone, with any missing O put back in the best of up to 25 holes. A form one hop away wasn't, and may include such a gain. It's the end of one of the lowest few hops, and others may end lower. A metal counts as bonded to O and to H within 2.65 and 2.45 Å for In, 2.35 and 2.2 Å for Ga and 2.65 and 2.45 Å for Mg. A bond to O is broken or made if it passes that by 0.15 Å on both sides. Coordinates are in Å from the O, the vacant site, the H or the middle of two H.", "film's_making": "The film is modelled by 6 cubic and periodic cells of 154 atoms, with no surface and no hydrogen of their own. They're fully oxidised (In at +3, Ga at +3, Mg at +2), so no cation dopes them, and they have no carriers. A learned potential cooled each from a melt, at 30 K/ps from 1,900 to 700 K, at no pressure. Its cations began mixed at random, and cells so small can't show whether they would separate. r²SCAN relaxed the cells to zero pressure, though a cube keeps a shear stress, mostly of 1 to 2 GPa, and aged them: it put a vacancy (neutral, and +2) or a proton at each O, or a hydride beside each metal atom, relaxed, undid that and relaxed again, and kept forms that were over 0.04 eV lower with no O–O or metal–metal bond. A wider search can still find lower ones. A sputtered or ALD film isn't made so, and its structure may differ.", "known_errors": "A random sample of defects was repeated, across some tens of amorphous oxides of In or Sn with various other cations. At the same structures, 34 r²SCAN levels differed in VASP by 0.03 eV, and 70 formation energies by 0.05 (root mean squares; 2 and 4% of the gap). From each method's conduction edge, 136 levels lay on average 0.53 eV higher in r²SCAN than in the RPA with G₀W₀'s edge, and 0.38 higher in HSE06 (20 and 14% of G₀W₀'s gap). DD-PBE0's and HISS's differed from the RPA's by 2 and 4% of it (root mean squares), though their gaps are 19 and 23% wider. None of those was a one-electron level, or that of a hydroxyl's own search. The following tests are of the same methods in amorphous In–Ga–Zn oxides, and not in this film. At 34 sites r²SCAN's search was repeated with twice the effort and another seed. Of their 60 forms, 49 kept their energy within 0.05 eV. Seven came out lower, by up to 0.4 eV (about 30% of r²SCAN's gap), and four higher, by up to 0.75. Forms in five compositions were relaxed again in cells eight times as large, in r²SCAN at the lower cutoff and with no new search. Some bare vacancies then gave their electrons to the band, and fell by 0.4 to 1.5 eV (30% of r²SCAN's gap or more), so the small cell can hold forms that a film wouldn't. They were all three neutral ones whose filled level lay within 0.3 eV of the conduction edge, three of 13 from there to 0.7, and seven of nine at +1 within 0.6, but none of 13 deeper forms. With electrons kept at the defect, 39 levels moved by 0.05 eV (root mean square; 4% of that gap), and 81 formation energies by 0.06, but 20 others, in which more than five atoms move over 0.5 Å, by 0.18 (15%). Those tests were made before starts that rearrange the film were added at −1. With about twice the starts, that form's energy then stayed within 0.05 eV at 11 of 16 sites, fell at two, by up to 0.7 eV (about half of r²SCAN's gap), and rose at three, by up to 0.5. In cells eight times as large, 20 forms with two electrons trapped beside one H were relaxed again too. Five of the nine whose filled level lay over r²SCAN's conduction edge or within 0.3 eV of it gave them to the band, but none of 11 deeper ones. With their electrons kept, their levels moved by 0.05 eV (root mean square; 3% of r²SCAN's gap).", "lab_check": "Nothing that this method gives for defects in this film has been checked against measurements. Against six measured amorphous oxides with Sn or Mg, HSE06's gaps were on average 31% too narrow, and HISS's and DD-PBE0's 12 and 15% off (root mean squares). What follows is of the same method in oxides of In, Ga and Zn alone. We found no measured thermodynamic level or formation energy of this defect in an amorphous film, so those and their trends with composition are unchecked. In crystalline ZnO, r²SCAN makes H on an O site a shallow donor, as is observed. Five of hydrogen's harmonic wavenumbers in crystalline ZnO and In₂O₃ were 5.3% from measured ones in r²SCAN (root mean square, with the stretches' anharmonicity taken out), which just misses our bar of 5%. This defect's two were 8% low and 5% high. HSE06's gap of amorphous InGaZnO₄ is 21% under measured ones, and DD-PBE0's and HISS's are 8 to 9% over.", "cell": {"atoms": "In22 Ga22 Mg22 O88", "side_Å": 12.43, "film's_density_g/cm³": 5.2}, "site": "cell 1, site 110 (In3Ga), an O that was chosen at random, apart from its cell's others", "that_O_in_the_perfect_film": {"its_metals_(and_how_many_O_each_has)": "Ga at 1.85 Å (4 O), In at 2.09 Å (5 O), In at 2.23 Å (6 O), In at 2.45 Å (6 O)", "Bader_charge_e": -1.3, "electron's_potential_energy_over_the_mean_at_O_eV": -0.52, "atoms_within_3.5_Å_xyz": "O 0.00 0.00 0.00; Ga -0.97 -1.56 -0.22; In 2.07 0.18 -0.25; In -1.20 0.49 1.81; In -0.77 2.06 -1.09; O 1.37 2.08 -1.09; O -2.41 0.66 -1.10; O -1.77 -1.55 1.53; O -1.36 2.39 1.08; O -1.48 -1.77 -1.92; O 2.20 -2.12 -0.43; O 0.67 1.08 2.83; O -0.23 -3.20 0.24; O 1.19 -1.79 2.45"}, "cell's_gap_eV": {"r²SCAN": 2.1, "HSE06": 3.09, "DD-PBE0": 4.25, "HISS": 3.97, "HSE06, relaxed": 3.17}, "calculated_static_permittivity_in_the_correction": 12.0, "charges": [{"charge": "+1", "starting_structures": "29", "hydrogen_is": "H on metal", "hydrogen": [{"nearest_O_Å": 2.679, "its_metals": "Ga at 1.61 Å (3 O), In at 2.15 Å (5 O)", "Bader_charge_e": -0.46}], "from_the_chosen_site_Å": 0.27, "film's_change": {"furthest_move": "Mg by 1.76 Å", "move_over_0.5_Å": "3 Mg, 4 O, 3 In and 1 Ga", "bonds_broken": "5 In–O, 1 Ga–O and 5 Mg–O", "bonds_made": "3 In–O and 5 Mg–O"}, "atoms_within_3.5_Å_xyz": "H 0.00 0.00 0.00; Ga -1.02 -1.24 -0.07; In 2.06 0.61 0.20; O 2.00 -1.77 -0.22; O 1.12 2.28 -1.00; In -0.98 2.41 -0.94; O -2.51 0.92 -0.71; O -2.13 -1.13 1.41; O -1.60 -1.47 -1.80; O 1.45 1.39 2.07; O -0.43 -2.93 0.35; O -1.19 2.50 1.28; In -2.28 0.88 1.85; O 1.16 -1.46 2.57", "H's_wavenumbers_cm⁻¹": [1728, 801, 621], "formation_energy_eV": {"r²SCAN": 3.17, "HSE06": 2.94, "DD-PBE0": 3.38, "HISS": 3.28, "HSE06, relaxed": 2.99}, "of_which_the_images'_correction_in_r²SCAN_eV": 0.08, "a_lower_form_one_hop_away": {"hop": "from H on metal to a hydroxyl", "barrier_in_r²SCAN_eV": 1.2, "formation_energy_eV": {"r²SCAN": 2.62, "HSE06": 2.3, "DD-PBE0": 2.78, "HISS": 2.77, "HSE06, relaxed": 2.36}}, "to_add_for_a_free_energy_eV": {"note": "Those two gases can't be in equilibrium together. In H₂, water sets a far lower potential for O, which wasn't calculated."}}, {"charge": "0", "starting_structures": "10, of which 3 gave electrons to the conduction band and 1 trapped their charge elsewhere in the film", "hydrogen_is": "H on metal", "hydrogen": [{"nearest_O_Å": 2.726, "its_metals": "Ga at 1.61 Å (3 O), In at 2.15 Å (4 O)", "Bader_charge_e": -0.46}], "trapped_electrons": {"of_the_highest_filled_level": "In with 4 O has 29% (and gains 0.48 e)"}, "from_the_chosen_site_Å": 0.37, "film's_change": {"furthest_move": "In by 0.95 Å", "move_over_0.5_Å": "2 In and 1 Mg", "bonds_broken": "4 In–O", "bonds_made": "2 In–O and 1 Mg–O"}, "trapped_electrons'_Kohn–Sham_level_eV": {"r²SCAN": -0.14, "HSE06": -0.56, "DD-PBE0": -1.53, "HISS": -0.97, "HSE06, relaxed": -0.69}, "formation_energy_eV": {"r²SCAN": 4.25, "HSE06": 4.06, "DD-PBE0": 4.14, "HISS": 4.4, "HSE06, relaxed": 3.94}}, {"charge": "−1", "starting_structures": "74, of which 3 trapped their charge elsewhere in the film and 8 went to another place or bonding", "hydrogen_is": "H on metal", "hydrogen": [{"nearest_O_Å": 2.739, "its_metals": "Ga at 1.57 Å (3 O)", "Bader_charge_e": -0.43}], "trapped_electrons": {"of_the_highest_filled_level": "In with 3 O has 35% (and gains 1.02 e)"}, "from_the_chosen_site_Å": 0.33, "film's_change": {"furthest_move": "In by 0.94 Å", "move_over_0.5_Å": "4 In, 2 O and 1 Mg", "bonds_broken": "6 In–O and 1 Ga–O", "bonds_made": "3 In–O and 1 Mg–O"}, "atoms_within_3.5_Å_xyz": "H 0.00 0.00 0.00; Ga -0.92 -1.26 -0.12; In 2.42 0.89 0.44; O -1.95 -1.21 1.49; In -1.80 0.81 1.93; O -2.45 0.91 -0.99; O -1.60 -1.55 -1.81; O 2.12 -1.95 -0.20; In -1.08 2.52 -1.15; O -0.35 -2.96 0.35; O 0.96 2.50 -1.41; O 1.27 -1.47 2.52; O -1.48 2.67 1.09; O 0.12 1.28 3.01", "H's_wavenumbers_cm⁻¹": [1851, 682, 614], "trapped_electrons'_Kohn–Sham_level_eV": {"r²SCAN": -0.56, "HSE06": -1.09, "DD-PBE0": -2.08, "HISS": -1.53, "HSE06, relaxed": -1.18}, "formation_energy_eV": {"r²SCAN": 4.21, "HSE06": 3.79, "DD-PBE0": 3.37, "HISS": 3.81, "HSE06, relaxed": 3.72}, "of_which_the_images'_correction_in_r²SCAN_eV": 0.11, "to_add_for_a_free_energy_eV": {"note": "Those two gases can't be in equilibrium together. In H₂, water sets a far lower potential for O, which wasn't calculated."}}], "level_(+1/−1)_from_the_conduction_edge_eV": {"r²SCAN": 0.52, "HSE06": 0.43, "DD-PBE0": 0.0, "HISS": 0.26, "HSE06, relaxed": 0.37}, "that_level_with_the_lower_forms_one_hop_away_eV": {"r²SCAN": 0.8, "HSE06": 0.74, "DD-PBE0": 0.3, "HISS": 0.52, "HSE06, relaxed": 0.68}, "stable_charge_at_the_conduction_edge,_before_any_hop": {"r²SCAN": "+1", "HSE06": "+1", "DD-PBE0": "−1", "HISS": "+1", "HSE06, relaxed": "+1"}, "those_methods_agree_on_it": false, "notes": ["At charge 0, in r²SCAN and HSE06, the highest filled level lies over the conduction edge or within 0.6 eV of it, so in a larger cell the band may take its electrons.", "In DD-PBE0, the other charge is the stable one after that hop."], "note_on_the_runs": "A run of rough relaxations has up to four, with the time of all and the steps of the longest.", "run_times": ["rough r²SCAN relaxations of a search, in our DFT code, 60 runs (154 atoms): 51 to 1,720 s each on 4 vCPUs (AMD EPYC, Intel Xeon).", "relaxations with a learned potential, and not DFT, 2 runs (154 atoms): 3 to 6 s each on one shared H100.", "r²SCAN relaxation and single point, in our DFT code, 5 runs (154 atoms): 121 to 617 s each on 8 vCPUs (AMD EPYC, Intel Xeon).", "single points in HSE06, DD-PBE0, HISS, with the search for lower states, in our DFT code, 4 runs (154 atoms): 36 to 133 s each on one H100.", "HSE06 relaxation and single point, in our DFT code, 4 runs (154 atoms): 22 to 56 s each on one H100.", "r²SCAN force constants by finite differences, in our DFT code, 3 runs (154 atoms): 135 to 296 s each on 8 vCPUs (AMD EPYC, Intel Xeon).", "the molecule O₂ in each method, in our DFT code (2 atoms): 476 s on 8 vCPUs (Intel Xeon).", "the molecule H₂ in each method, in our DFT code (2 atoms): 104 s on 8 vCPUs (AMD EPYC).", "single points in r²SCAN, HSE06, DD-PBE0, HISS, with the search for lower states, in our DFT code (154 atoms): 129 s on one H100.", "single points in HSE06, with the search for lower states, in our DFT code (154 atoms): 35 s on one H100."]}